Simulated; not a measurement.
{"formula": "Sb2O3", "space_group": "Pccn", "property": "point defect", "of": {"defect": "Al on Sb's site"}, "method": {"name": "r²SCAN supercell at one k-point, searched from several starting structures in PBEsol, corrected for its size, and set against HSE06's band edges", "program": "VASP 6.6.1, with our DFT code for the band edges and the permittivity, and pydefect 0.10.1 for the correction"}, "notes": ["O₂ is taken as no richer than at 1000 K and 1 bar, and all else is at 0 K.", "The remaining notes are on the crystal's structure and ground state.", "The gap in r²SCAN is typically 20 to 30% too narrow, by our tests."], "caution": "Some of these results are doubtful; see the notes after them.", "structure": {"cell": {"a": 5.029, "b": 12.519, "c": 5.438}, "sites": [["Sb", "8e", 0.0465, 0.1274, 0.1786], ["O", "4c", 0.25, 0.25, 0.0247], ["O", "8e", 0.152, 0.0592, 0.8567]], "relaxed_in": "r²SCAN", "starting_structure": "a measured one from the Crystallography Open Database"}, "values": {"host_band_gap_eV": 3.19, "stable_charges": [0, -2], "further_charges_may_be_stable": true, "transition_levels": [{"charges": "0/-2", "above_valence_band_eV": 2.67, "below_conduction_band_eV": 0.52}], "formation_energy_with_fermi_level_at_valence_band_top_eV": {"0": 1.52, "-1": 4.71, "-2": 6.87}, "formation_energy_with_fermi_level_in_mid_gap_eV": 1.52, "growth_for_these_energies": {"favours_the_defect": "most", "chemical_potentials_from_elements_at_0_K_eV": {"Al": -4.86, "Sb": 0.0}, "in_equilibrium_with": ["solid AlSbO₃ from Alexandria"]}}, "ground_state": {"method": "r²SCAN", "program": "our DFT code", "energy_above_hull_meV_per_atom": 0, "magnetic_order": "none"}, "notes_on_the_results": {"notes": ["Charges from 0 to −2 were calculated, in a supercell of 80 atoms whose images lie 10.9 Å apart. There, at one mean-value k-point, away from Γ, VASP relaxed eight defect structures with PBEsol, and then, with r²SCAN, the best at each charge that the defect held. A relaxation stops, often at its first step in the second functional, once it is predicted to gain under 4 meV more in the first or 8 meV in the second, and that gain is counted. One that runs out of steps may have up to 50 meV left. The size correction (after Kumagai and Oba) uses a static permittivity taken as 13 to over 200 by axis. In our DFT code's perturbation theory with r²SCAN a polar vibration is too near zero in frequency to fix the permittivity, and that vibration is taken as real and very soft.", "Aligned by the mean electrostatic potential, HSE06's valence-band top lies 0.38 eV below r²SCAN's, and its conduction-band bottom 0.20 eV above r²SCAN's, whose gap is 2.61 eV with the supercell's settings. These values leave out spin–orbit coupling, which hardly changes the ground state's gap. Unless it is said below, a deep level stays put while those edges move, so its depth changes by that edge's shift.", "The level (0/−2) takes more than one electron at once (negative U), and there the charge −1 lies 0.51 eV higher.", "At a charge of −2, it has 4 O at 1.79 to 2.05 Å, where Sb had 3 O at 1.99 to 2.03 Å, and lies 0.3 Å off the site, and one Sb atom has moved 1.1 Å towards the defect's site. At a charge of 0, it has 4 O at 1.76 to 1.89 Å, where Sb had 3 O at 1.99 to 2.03 Å, and lies 0.7 Å off the site, and one O atom has moved 1.1 Å towards the defect's site.", "No run was made at a positive charge, since the search stops where PBEsol shows no level of the defect's own for more holes, so such a state isn't ruled out.", "Only the nearest neighbours are listed, so longer bonds may be left out. HSE06 often makes so wide a gap too narrow, by a few tenths of an eV or, in the widest, by over 2 eV, so levels may lie further from one edge or both than is given, and one just inside the true gap may be missed. The edges' error also passes into the formation energies of charged states, and of those with a shallow or localised carrier.", "Another form of this crystal is 2 meV per atom lower, so this one may be unstable to a distortion that this supercell can't hold."], "on_the_method": {"known_error": "This sort of defect wasn't checked systematically, but donors' levels deeper than 0.1 eV were 0.4 eV from measured ones on average, and anion vacancies' 0.6 eV; formation energies were 0.5 eV off for Schottky and Frenkel pairs, nearly all in halides, and a like calculation of neutral oxygen vacancies was 0.8 eV off."}}, "run_times": {"this_property": ["Our DFT code, r²SCAN single point, 2 runs (20 atoms): 15 s (36 k-points) and 28 s (120 k-points) on 4 vCPUs (AMD EPYC).", "Our DFT code, HSE06 single point (20 atoms, 36 k-points): 77 s on 16 vCPUs (AMD EPYC).", "Our DFT code, r²SCAN single point with band energies (20 atoms, 64 k-points, bands at 4 k-points): 23 s on 4 vCPUs (AMD EPYC).", "Our DFT code, r²SCAN DFPT Γ-point phonons, permittivity and Born charges with their ground state (20 atoms, 48 k-points, further k-points of its own for the field's response): 67 s on 16 vCPUs (AMD EPYC).", "Our DFT code, r²SCAN DFPT Γ-point phonons with their ground state (20 atoms, 160 k-points): 1.9 min on 16 vCPUs (AMD EPYC).", "pydefect, finite-size charge corrections, 17 runs: 3 to 12 s each on 4 vCPUs (Intel Xeon), summing to 89 s.", "Its runs, timed or not, include those on the perfect crystal, and any on an element, but not those behind its hull of competing phases."]}}